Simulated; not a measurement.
{"formula": "CuIrO4", "space_group": "I4_1md", "property": "magnetic moments under pressure", "method": {"name": "r²SCAN, from cells of slightly less and more volume with the shape and atoms relaxed, at 0 K", "program": "dft", "known_error": "In our tests of r²SCAN on three strongly magnetic metals, the net moment's fall with pressure was within 12% of the measured one in two of them, but three times too small in YFe₂, and in 29 crystals whose d ln m/d ln V was 1 or more, another meta-GGA found no magnetic order in half, and typically differed by a factor of two in the rest."}, "notes": ["The values leave out spin–orbit coupling.", "The remaining notes are on the crystal's structure and ground state.", "r²SCAN binds monovalent Cu in oxides too weakly against divalent Cu and the metal, by about 0.1 eV for each Cu atom in our test against measurement. So it makes Cu₂O unstable against CuO and Cu, though the real one is stable.", "Without a U, r²SCAN can turn an insulating oxide or halide with moments into a metal.", "The magnetic orders were compared without spin–orbit coupling, which is strong on Ir, and can change which is lowest.", "r²SCAN can give a metal moments that are too large, or that the real one lacks, and can choose the wrong order."], "structure": {"cell": {"a": 6.303, "c": 6.137}, "sites": [["Cu", "4a", 0, 0, 0], ["Ir", "4a", 0, 0, 0.4867], ["O", "8b", 0, 0.1964, 0.7351], ["O", "8b", 0, 0.1948, 0.2436]], "relaxed_in": "r²SCAN", "starting_structure": "a calculated one from the Alexandria database"}, "values": {"log_moment_slope_with_log_volume": 2.81, "hydrostatic_bulk_modulus_GPa": 216}, "ground_state": {"method": "r²SCAN", "program": "dft", "energy_above_hull_meV_per_atom": 11, "magnetic_order": "antiferromagnetic"}, "notes_on_the_results": {"notes": ["With 2% less and more volume (steps of 0.02 in ln V), and the shape and atoms relaxed, in the same magnetic order, the pressure changes by +4.54 and −4.11 GPa, which is a bulk modulus of 216 GPa. Each 1% of volume changes a by 0.40% and c by 0.21%.", "The integral of the spin density's size, which is 0.33 μB per atom, changes by −6.12% when squeezed and by +5.11% when stretched, so d ln m/d ln V is 2.81.", "The remaining notes are on the crystal's structure and ground state.", "Spin–orbit coupling takes the ground state's density of states at the Fermi level from 0.24 to 0.32 per eV per atom."]}, "run_times": {"this_property": ["r²SCAN relaxation in a fixed cell, 5 runs (12 atoms, 9×9×9 k-mesh, spin-polarised): from 45 s to 73 s (both of those: 4 steps) on 16 vCPUs (AMD EPYC), summing to 4.6 min."]}}